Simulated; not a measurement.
{"formula": "VWMo2", "space_group": "P4/mmm", "property": "optical response and colour of a metal", "method": {"name": "r²SCAN", "program": "dft", "known_error": "In our tests on 21 metals, its reflectance near 633 nm missed the measured one by 4 percentage points in the median, but by 19 to 28 in copper, TiN and AuAl₂, and in an earlier test by 38 in VN."}, "notes": ["The spectrum is that of independent particles, without local fields or spin–orbit coupling. The free electrons' damping isn't calculated, but taken as 0.1 eV. The transitions between bands are smeared by 0.1 eV, and their lifetimes, which would smooth peaks and dips, are left out.", "A reflectance is a flat surface's at normal incidence, and the colour is that of its mirror reflection in daylight. They and ε are means over polarisations. The film is free-standing and has that mean ε, and the sunlight is AM1.5G. The sphere is far smaller than the wavelength, and a value for a range is a mean over photon energy.", "The lowest plasmon is taken as the first energy at which ε₁ rises through zero with an ε₂ under 2, or under 5 if that zero is sharp. The strongest peak of energy loss can lie far higher. Over 8 eV ε₁ often grazes zero, so the plasmon can be many eV wide, and another zero could have counted. Its energy hasn't been tested against measurement."], "structure": {"cell": {"a": 3.113, "c": 6.219}, "sites": [["V", "1a", 0, 0, 0], ["W", "1b", 0, 0, 0.5], ["Mo", "2h", 0.5, 0.5, 0.2447]], "relaxed_in": "r²SCAN", "starting_structure": "a calculated one from the Open Quantum Materials Database"}, "values": {"unscreened_plasma_energy_of_free_electrons_eV": 7.4, "polarisation_of_plasmon_and_onset": "none, as they are those of the mean ε", "lowest_plasmon_eV": 11.24, "interband_onset_eV": null, "reflectance_percent": {"450 nm": 57, "550 nm": 56, "633 nm": 59, "650 nm": 60}, "permittivity_at_633_nm": {"ε1": -1.8, "ε2": 27}, "interband_ε2": {"0.5 eV": 24, "0.75 eV": 26, "1 eV": 35, "1.25 eV": 36, "1.5 eV": 33, "2 eV": 25, "3 eV": 22, "5 eV": 18}, "plasmonic_quality_−ε1/ε2_at_633_nm": 0.07, "colour_CIELAB": {"L*": 80, "a*": 2, "b*": 0, "C*": 2}, "sunlight_absorbed_by_an_opaque_piece_percent": 35, "daylight_through_a_10_nm_film_percent": 17, "width_of_hyperbolic_range_eV": 0.0, "absorption_of_a_small_sphere_in_water_um2_per_um3": {"400 to 700 nm": 10, "700 to 1350 nm": 4.0}, "mean_interband_ε2_from_800_to_2500_nm": 31}, "ground_state": {"method": "r²SCAN", "program": "dft", "energy_above_hull_meV_per_atom": 9, "magnetic_order": "none"}, "notes_on_the_results": {"notes": ["The mean ε₁ first rises through zero at 2.09 eV, but with an ε₂ of 25 that is too damped to count as a plasmon. The lowest zero that is sharp, or has little loss, is the plasmon at 11.24 eV.", "Up to 8 eV, the mean ε₂ of the transitions between bands has local peaks of 37 at 1.2 eV and 28 at 4.4 eV. It is already over 1 at 0.3 eV, the lowest energy that is looked at, so no onset is given. A clear window, in which it stays under 1 just above the plasmon, is looked for only where the plasmon lies under 5 eV.", "The absorption of a small sphere of it in water has no strong, clear peak between 0.5 and 5 eV, but rises to 26 μm² per μm³ by 5 eV. The sphere's plasmon needs ε₁ near −3.5 and a small ε₂.", "From 4.24 eV to 4.37 eV, ε₁ is negative for one polarisation and positive for another, and that is the widest of several such stretches. But to count as hyperbolic it has to be larger in size than ε₂ in both, and no such range is 0.05 eV wide. Within that stretch it comes nearest at 4.30 eV, where ε is −1.2 + 27i across c and 0.98 + 25i along c.", "The remaining notes are on the crystal's structure and ground state.", "The crystal lies 9 meV per atom above another structure of this formula, one from OQMD in space group Fm-3m."]}, "run_times": {"this_property": ["r²SCAN single point with independent-particle optics (4 atoms, 968 k-points, 484-point k-mesh for the optics, 68 bands, k·p interpolation between the k-points): 54 s on 4 vCPUs (AMD EPYC)."]}}